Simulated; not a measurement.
{"formula": "Mn2Pd8Sb", "space_group": "C2/m", "property": "orbital make-up of the electronic states", "method": {"name": "r²SCAN, with Löwdin's projections of the states", "program": "our DFT code", "known_error": "In our tests on 61 crystals, our DFT code and VASP agreed within 0.05 eV on a centre and 1 point on a share nine times in ten, but another choice of orbitals often changes a share by 10 to 60% of itself, and typically moves a centre by 0.1 eV, or by 0.3 for an early metal's d and 0.7 for a metal's p."}, "notes": ["Our DFT code projects the states on free atoms' orbitals, made orthogonal by Löwdin's method, and our own script averages over energy, so counts and shares are approximate.", "A shell's centre is the mean energy of the middle 80% of its filled states, over all its element's atoms, and its marks are the means around their 10% and 90% points. Its count includes its share of the bonds, so a formally empty shell has one too.", "Energies are from the Fermi level, and states are counted down to −12 eV, or −17 for Sb 5s and Sb 5p. A shell may have gaps between its marks, so its centre is a mean and needn't be a level. Weight in a distant band can pull a mark far out, and the centre too.", "Densities of states are of both spins, and are converged to about 5%, except beside narrow peaks and in dips. Those at the Fermi level are averaged over about 0.1 eV, so beside a steep edge they take in its tail.", "The rest of the states lies in shells that aren't named, such as most elements' outer s, or in no orbital, as between the atoms. Most metals' empty p shells aren't projected on, so their neighbours' counts and shares take in part of that weight.", "These states are calculated without spin–orbit coupling, which would split Sb 5p.", "The remaining notes are on the crystal's structure and ground state.", "r²SCAN can give a metal moments that are too large, or that the real one lacks, and can choose the wrong order."], "values": {"filled_shells": {"Mn 3d": {"electrons_per_atom": 5.4, "centre_eV": -3.2, "lower_mark_eV": -4.7, "upper_mark_eV": -1.3}, "Pd 4d": {"electrons_per_atom": 9.4, "centre_eV": -2.83, "lower_mark_eV": -4.8, "upper_mark_eV": -1.0}, "Sb 5s": {"electrons_per_atom": 1.6, "centre_eV": -10.21, "lower_mark_eV": -11.3, "upper_mark_eV": -2.4}, "Sb 5p": {"electrons_per_atom": 3.2, "centre_eV": -4.7, "lower_mark_eV": -6.3, "upper_mark_eV": -1.1}}, "states_at_the_fermi_level_per_eV_per_atom": 0.35, "mean_states_per_eV_per_atom_in_ranges_from_the_fermi_level": {"−1.5 to 0 eV": 1.11, "−0.3 to 0 eV": 0.37, "0 to 0.3 eV": 0.38, "0 to 1.5 eV": 0.4}, "shares_at_the_fermi_level_percent": {"Pd 4d": 54, "Sb 5p": 10, "Mn 3d": 8, "Sb 5s": 3, "the rest": 25}, "states_at_the_fermi_level_per_eV_per_atom_of_its_element": {"Mn 3d": 0.15, "Pd 4d": 0.26, "Sb 5s": 0.11, "Sb 5p": 0.39}}, "structure": {"cell": {"a": 14.094, "b": 4.054, "c": 6.113, "beta": 104.36}, "sites": [["Mn", "4i", 0.2774, 0, 0.3528], ["Pd", "4i", 0.096, 0, 0.4598], ["Pd", "4i", 0.1793, 0, 0.9172], ["Pd", "4i", 0.3504, 0, 0.7948], ["Pd", "4i", 0.4571, 0, 0.2667], ["Sb", "2a", 0, 0, 0]], "relaxed_in": "r²SCAN", "starting_structure": "a calculated one from the Alexandria database"}, "ground_state": {"method": "r²SCAN", "program": "our DFT code", "energy_above_hull_meV_per_atom": 18, "magnetic_order": "antiferromagnetic"}, "notes_on_the_results": {"notes": ["Within 1.5 eV of the Fermi level the density of states, per eV and atom and averaged over about 0.1 eV, is highest (1.96) at the lower end of that range. Within 1.5 eV of the Fermi level it is lowest (0.35) at −0.05 eV."]}, "run_times": {"this_property": ["Our DFT code, r²SCAN single point with density of states (22 atoms, 162 k-points, 880-point k-mesh for the density of states, spin-polarised): 17 min on 16 vCPUs (AMD EPYC)."]}}